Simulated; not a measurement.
{"formula": "Sr2FePtO6", "space_group": "P2_1/c", "property": "magnetic ground state among collinear orders", "method": {"name": "r²SCAN", "program": "dft", "known_error": "On oxides and halides that come out as metals without a U in our tests, it told rightly whether a magnet has a net moment or is an antiferromagnet in 25 of 44, and gave moments to 32 of 38 that have no magnetic order. Its competing phases and elements may have used any of our builds. Put on one zero, their energies agreed within 0.13 meV per atom in nine of ten, but about one magnetic run in fifty ended in another state."}, "notes": ["The moments are spins alone, and a site's is that within a sphere whose radius is about 0.4 of its atom's shortest bond.", "A label such as O1 counts that element's sites, in the structure's order.", "The values with spin–orbit coupling rest on a further run, with no atom moved and the spins started along c. All the others leave it out.", "Plain r²SCAN's moments in the antiferromagnetic metals that we tested were about right where the measured ones are large, but 1 to 2 μB too high where those are about 2 μB or less. Plain r²SCAN also gives moments, small or large, to many metals that have no magnetic order.", "Without a U, r²SCAN can turn an insulating oxide or halide with moments into a metal."], "caution": "Some of these results are doubtful; see the notes after them.", "values": {"magnetic_order": "antiferromagnetic", "kind_of_order_is_decided_in_this_method": true, "net_moment_μB_per_formula_unit": 0.0, "site_moments_μB": {"Fe": [3.71, -3.71], "Pt": [0.13, -0.13], "O1": [0.11, -0.11, 0.05, -0.05], "O2": [0.11, -0.11, 0.04, -0.04], "O3": [0.11, -0.11, 0.04, -0.04]}, "with_spin_orbit": {"sizes_of_spin_moments_μB": {"Fe": 3.72}}, "without_it_on_the_same_k_points": {"sizes_of_spin_moments_μB": {"Fe": 3.71}}, "list_of_orders": [{"order": "the ground state's order (spins opposed in 2/5 of the Fe–Fe pairs at 5.56 Å and all at 5.59 Å)", "energy_meV_per_magnetic_atom": -29}, {"order": "spins opposed in 3/5 of the Fe–Fe pairs at 5.56 Å and none at 5.59 Å", "energy_meV_per_magnetic_atom": -27}, {"order": "spins opposed in 1/3 of the Fe–Pt pairs at 3.93 Å, 2/5 of the Fe–Fe pairs at 5.56 Å and all at 5.59 Å (0.3 μB on Pt)", "energy_meV_per_magnetic_atom": -16.2}, {"order": "parallel spins (0.5 μB on Pt)", "energy_meV_per_magnetic_atom": 0}]}, "structure": {"cell": {"a": 5.579, "b": 5.537, "c": 9.63, "beta": 125.42}, "sites": [["Sr", "4e", 0.2522, 0.0135, 0.75], ["Fe", "2a", 0, 0, 0], ["Pt", "2d", 0.5, 0, 0.5], ["O", "4e", 0.2015, 0.0021, 0.2491], ["O", "4e", 0.2558, 0.7315, 0.0255], ["O", "4e", 0.2936, 0.23, 0.0252]], "relaxed_in": "r²SCAN", "starting_structure": "a calculated one from the Alexandria database"}, "ground_state": {"method": "r²SCAN", "program": "dft", "energy_above_hull_meV_per_atom": 37}, "notes_on_the_results": {"notes": ["By their coarse meshes of k-points, the list's energies can be several meV off.", "In r²SCAN+U the crystal comes out ferromagnetic instead.", "Spins are parallel out to 5.54 Å, and opposed in half of the Fe–Fe pairs at 5.55 Å and in all at 5.58 Å. The spins form alternating (1 0 −2) layers, 4.5 Å apart.", "This is the lowest state found from 20 collinear starts. The list's distances and energies, per Fe, are from rougher runs with fewer k-points, on the structure relaxed from parallel spins. With the two compared states relaxed and with the full k-points, this state lies 34 meV per Fe below parallel spins. The list leaves out further states, from −15.7 up.", "Spin–orbit coupling takes the ground state's density of states at the Fermi level from 0.61 to 0.46 per eV per atom. So large a change may come from a sharp peak, and is then unreliable."]}}